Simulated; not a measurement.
{"film": "WSi2", "face": "tetragonal WSi₂(112)", "precursor": "WOF4", "co_reactants": ["SiCl4", "H2"], "about": "A calculated cycle of thermal atomic layer deposition (ALD), in growth on one face of the film itself, so it says nothing of nucleation on another material. Its values are calculated, and use a measurement only where they say so. The precursor and the process may never have been tried, and volatility wasn't calculated. * marks an adsorbed species, (g) a gas and (s) a solid. Formulas show which atoms are joined, and no multiple bonds.", "caveat": "In rev-vdW-DF2's tests of this slab with Cl, CO and an adatom, a finer k-mesh than the energies' moved an energy of adsorption by up to 0.005 eV (0.3%), a wider cell (where the site was the same) by 0.04 eV (2.4%), and more held layers by 0.09 eV (5.5%), where the percentages are of those energies' mean size. Its outer atoms shift off their symmetric places, in patterns that lie within 0.02 eV a cell of one another. The film is taken to be this form of the crystal, though it may grow in another, or be amorphous.", "series": ["Thermal ALD on tetragonal WSi₂(112) with SiCl4 and then H2, in which the metal's precursor changes", "Thermal ALD on tetragonal WSi₂(112) from WOF4, in which the co-reactant changes", "Thermal ALD from WOF4 and SiCl4 and then H2, in which the film or its face changes"], "conditions": "WOF4 at 10 Pa for 2 s, then SiCl4 at 100 Pa for 10 s, then H2 at 100 Pa for 10 s, each followed by 5 s in vacuum.", "method": {"slab": "The slab was cut from the crystal at rev-vdW-DF2's lattice (a = 3.226, c = 7.858 Å), and is 8.4 Å thick, with its lowest 57% of atoms held and Si outermost. In rev-vdW-DF2 it had the lowest surface energy of 19 endings of 9 low-index faces that aren't polar, each in its smallest cell, at chemical potentials midway between those of the film's equilibria with its two neighbouring solids.", "dft": "Plane-wave PAW DFT in our DFT code. Each adsorbed fragment and each step was calculated alone on a slab about 11 to 14 Å wide. Learned potentials proposed poses and paths, and rev-vdW-DF2 gave the structures and the adsorbates' harmonic vibrations. r²SCAN+rVV10, optB88-vdW and RPBE are single points on those. optB88-vdW is close kin to rev-vdW-DF2, so their agreement shows little. RPBE has no dispersion, and can leave a molecule unbound on those structures, which acts as a false barrier to its landing, so its kinetics means little for bulky precursors.", "network": "The steps were listed by rule: the loss of each ligand, the scissions of small fragments, chosen transfers of H and of ligands, and the ways to volatile products. A step outside that list may be faster. A metal complex or silane that any of our cycles doses is taken only in the pose in which it lands, even where a step makes it on the face. Some have a form that is lower by 0.2 to about 2 eV, so such a step can be far too slow.", "rates": "Harmonic transition-state theory, on the adsorbates' own modes less a saddle's lowest, with those under 50 cm⁻¹ raised to that, and ideal gases with their full entropy. There's no tunnelling, and equivalent paths count once. Diffusion and a molecule's landing in its adsorbed state are assumed to have no barrier. An atom joins or leaves a solid, with no barrier, as a bare adatom. On a flat face a lone one usually lies well above the solid, so the last ligand may leave more easily at a real step or island. A metal atom can also do so with one of the face's O, as at a kink, and in a further run with one halogen. Either can give etching, which may or may not be real. Where DFT's layers of a compound film's own elements, or of Al or Zn, gather into islands, atoms also pass straight between those and the solids, which can speed etching as well as growth, though a step's values are a lone adatom's. Other atoms first have to leave theirs.", "simulation": "Our own mean-field rate equations, with 15 sites a nm² and nothing fitted to measurements, ran from the clean face for up to 100 cycles. Residues can go on building up for thousands, so even a growth that isn't marked as still changing may later fall, or stop. By-products never return, one with a metal, Si or B but no C or H leaves no faster than its vapour pressure in that functional allows (where it isn't also a reactant, and the calculated solids and 100 Pa of O2 can make it up; RPBE's is often many powers of ten above the others', and can give false etching), and the face keeps its structure. In a cycle, residues stay on top and block the face, and a solid that their chemical potentials favour is only noted. The precursor was also run by itself, on the steps that all its cycles on this face share, and once more with its metal's carbides, nitrides, oxides and phosphides free to grow and one atomic layer of the film within reach. Any carbon of its own can also become graphite, with no barrier, in a third such run, and in no other. In those three its own O, and its N except on a nitride, are crowded as its other fragments are. No other solid has a surface of its own, so the model can miss the growth of an oxide that ends a real window. The cycles ended sooner only where they repeated exactly, or were very slow to integrate. Any others are marked as still changing if their deposit varied by over 5% plus 0.005 atoms a nm² in the last 30, unless they swing. A swing's mean can depend on the time steps. The metal and each calculated compound of the film's two elements can grow, with no barrier to nucleation or to mixing, though a bare metal atom reaches a compound only through its pure solid, and one atomic layer of the earlier film can react in each cycle, or in the whole of a reactant's run by itself. Many windows rest on that depth. Si or B that nothing takes up stays adsorbed, so its dose limits itself by assumption. Bare foreign adatoms that are under 1e-20 a site name no solid, unless the face also holds islands of them, or bare carbon chains.", "crowding": "A fragment's binding weakens as in DFT's layers of it, or of one with the same two or more atoms other than H, and steeply beyond the densest, which a small cell can make too sharp for a large ligand. Any other, and NH3, is raised by the layer's spreading pressure times its van der Waals footprint, and if it's volatile by at most its binding. Any attraction in DFT's layers is left out, unless single atoms gather into islands. A gas with a calculated vapour pressure counts as volatile above 1e-4 Pa, a sharp switch that can itself start or stop the growth. Only this cycle's own layers lend their curves, so another cycle on this face may crowd the same fragment differently. A molecule that may lie on top of the layer takes almost no room, so one that evaporates slowly can pile up past a layer. A metal complex's saddle is raised as its reactants are, and any other by the mean of its two sides. There are no hydrogen bonds between unlike species, so NH3 and H2O are hindered too much. In 5678 of our rev-vdW-DF2 calculations of a fragment or a saddle in a layer of another, made after this rule was chosen, the mean rise was 0.52 eV, and 0.80 eV by this rule, whose mean error was 0.50 eV (77% of the rises' mean size). 40% of those layers were of O, CO, Cl or F, and 75% on pure metals. A full layer can jam, since a step's products need their whole size in it, which can give a false lack of growth. Growth can be very sensitive to those sizes: making one residue 7% smaller cut one cycle's a hundredfold, and giving fragments that differ only in H their own sizes, in place of one, moved some onsets by over 200 K, in several functionals alike. The model also assumes that H crowds only H, that bare metal atoms crowd only each other, that a co-reactant's own O, N, halogen, Si, B, Al or Zn species crowd only each other (but for O beside a halide or oxide precursor), and that all the rest crowd each other. In DFT's layers those groups do crowd each other. The assumption stands in for a real layer's defects and for reactions on top of it, so the groups' amounts can add up to more than a real face holds. One further run has a single group."}, "checks_against_measurements": ["This model missed our pass mark against published processes (70% of each outcome right, and temperatures within 50 K, better than guessing their median and 75% in order). So did an earlier version, whose cases guided its changes. It ran at its own doses, on flat faces, and is fitted to no case, but wasn't built blind to any. Growth counted, self-limited or not, at any temperature that the paper tried, unless one foreign solid stayed favoured. The figures are rev-vdW-DF2's. Its new cases are too few for a pass. Of 6 processes that grew the metal, it grew it in 3, but all of those are just old cases with one more dose. In 6 that grew an oxide or a nitride, it grew no metal, but nothing else either. For 7 precursors, its temperatures of decomposition were a mean 219 K from the published ones (42% of the absolute temperature; +162 K with its sign), or 120 K (23%; +40 K) if their carbon can become graphite, against 85 K for guessing their median. Many of the published ones are only upper bounds, and one is disputed. On the old cases, which are no test of the changes, it grew the metal in 19 of the 24 that did (RPBE in 4, and rev-vdW-DF2 in 2 if every adsorbate crowds every other), and wrongly in 3 of the 11 that didn't. It was off by 78 K (16%; +58 K) in 18 lowest reported temperatures of growth, against 47 K for guessing, and by 267 K (50%; +255 K) in 8 of decomposition, or 126 K (24%; +37 K) with graphite, against 86 K. Temperatures outside 50 to 650 °C count as those ends, and without graphite 9 of the 15 precursors didn't decompose below 650 °C. Most of the processes that grew the metal burn the ligands of Ru, Rh or Ir, and none confirms the model's growth from a chloride, or of a silicide or an aluminide.", "Against the tabulated enthalpies of 26 whole reactions of 12 precursors (halides, carbonyls and RuO₄), for each molecule of precursor, the mean absolute error was 1.57 eV (47% of the mean size) in rev-vdW-DF2, 1.59 (47%) in r²SCAN+rVV10, 1.94 (57%) in optB88-vdW and 1.76 (52%) in RPBE. Every one was too far uphill in every method, so the methods' spread doesn't show this error. VASP repeated three of them in all but RPBE, and was a further 0.05 to 0.36 eV uphill (2% to 13% of the error). In rev-vdW-DF2, 93 differences between them of over 0.3 eV (5.1 on average) were 15% off, and 95% had the right sign. So rev-vdW-DF2 missed our pass mark (0.5 eV and 15%). For 3 that burn two precursors' ligands, the mean absolute error was 5.53 eV (8.9% of the mean size) in rev-vdW-DF2, 4.46 (7.1%) in r²SCAN+rVV10, 5.67 (9.1%) in optB88-vdW and 4.88 (7.8%) in RPBE. So rev-vdW-DF2 missed our pass mark (the same).", "Against 15 barriers of small molecules on Ru, Rh, Ir and NiAl, derived from measurements (three are those of functionals that match molecular beams, one of them RPBE), the mean absolute error was 0.41 eV (46% of the mean size) in rev-vdW-DF2, 0.50 (55%) in r²SCAN+rVV10, 0.35 (39%) in optB88-vdW and 0.16 (18%) in RPBE. On average rev-vdW-DF2 put the 7 from the gas 0.56 eV (77%) too low, the 5 splittings on the surface 0.29 eV (31%) too low and the 3 recombinations 0.28 eV (22%) too high. In rev-vdW-DF2, 29 differences between them of over 0.2 eV (0.87 on average) were 58% off, and 86% had the right sign. So rev-vdW-DF2 missed our pass mark (0.2 eV and 25%, with differences under 50% off and 85% right in sign). RPBE met it. Trends between faces are barely tested. No measured case had a halogen, a precursor or a large ligand, or was on Mo or a silicide.", "Against 9 binding energies of H, O and small molecules on Ru, Rh and Ir, derived from measurements, the mean absolute error was 0.33 eV (29% of the mean size) in rev-vdW-DF2, 0.49 (43%) in r²SCAN+rVV10, 0.33 (29%) in optB88-vdW and 0.29 (25%) in RPBE. In rev-vdW-DF2, all of them were too strong. RPBE's error is mostly that of NH₃ and two alkanes, which it binds too weakly or not at all. In rev-vdW-DF2, 7 differences between them of over 0.2 eV (0.61 on average) were 25% off, and 100% had the right sign. So rev-vdW-DF2 missed our pass mark (0.2 eV and 25%, with differences under 50% off and 85% right in sign). Trends between faces are barely tested. No measured case had a halogen, a precursor or a large ligand, or was on Mo or a compound."], "this_network": {"fragments": 78, "steps": {"with a saddle": 112, "with no saddle on their lowest proposed path": 8, "with an estimated top": 3, "dropped, since a fragment of theirs falls apart by itself": 3}, "layers": 11}, "how_steps_are_given": "Each functional's list is the reaction energy and the barrier (electronic, in eV), and log10 of the rate constant per second at 200, 300 and 400 °C. All are for the bare face, and count from reactants that lie apart, so crowding changes them. A rate is the constant times each reactant's coverage, and a landing's is for one site at its dose's pressure. The bonds and the prefactor are rev-vdW-DF2's, and the prefactor goes with the electronic barrier at 300 °C. The lists of fastest steps rank only scissions, chosen transfers and desorption, and not additions or most other reverse steps, which may be faster.", "cycle": {"simulation": "rev-vdW-DF2's at 475 °C", "outcome": "self-limited growth, off the film's composition", "its last cycle's balance for each W atom, to two figures, without traces but with side reactions, which an endless supply of gas can make huge": "2 WOF4(g) + 2.3 SiCl4(g) + 4.7 H2(g) → W(s) + 0.98 WO2F2(g) + 0.084 SiClF3(g) + 0.58 SiF4(g) + 1.7 SiF2(g) + 9.3 HCl(g) + 0.076 HF(g)", "route": "One closed route along that cycle's net flows, for one unit of W. Others run beside it, so its net reaction needn't be the balance.", "net": {"reaction": "2 WOF4(g) + 3 SiCl4(g) + 6 H2(g) → W(s) + WO2F2(g) + 3 SiF2(g) + 12 HCl(g)", "electronic energy, and free energy at 200, 300 and 400 °C with each gas at 1 bar, in eV": {"rev-vdW-DF2": [9.58, 5.24, 4.36, 3.5], "r²SCAN+rVV10": [11.02, 6.69, 5.81, 4.95], "optB88-vdW": [10.06, 5.72, 4.84, 3.98], "RPBE": [8.72, 4.39, 3.51, 2.65]}, "agreement": "The functionals agree on the sign at 300 °C, where they differ by up to 2.30 eV, or 50% of its mean size.", "by_other_methods": {"about": "Enthalpy at 298 K, partly from measurement. The gases and the solid's free atoms are in each method, in Gaussians, with rev-vdW-DF2's vibrations. The atoms condense by their elements' measured enthalpies of sublimation (CRC Handbook, 2000), and a compound forms from its elements in rev-vdW-DF2. It has no spin–orbit coupling, whose lowering of a heavy atom would put deposition further downhill. No rate or simulation uses it. Against the tabulated enthalpies of 12 reductions of gaseous halides and oxides by H₂, the mean absolute error was 0.46 eV (20% of the mean size) in ωB97M-V, 0.55 (23%) in ωB97M(2) and 0.35 (15%) in CCSD(T). So ωB97M-V missed our pass mark (0.5 eV and 15%). On the 26 reactions by which the slabs' methods were checked, the mean absolute error was 0.72 eV (21% of the mean size) in ωB97M-V, 0.85 (25%) in ωB97M(2) and 0.32 (9.4%) in CCSD(T). On the 3 that burn ligands, the mean absolute error was 1.68 eV (2.7% of the mean size) in ωB97M-V, 1.68 (2.7%) in ωB97M(2) and 0.32 (2.1%) in CCSD(T) (on the 1 that gave a value). No scored case had Rh or Ir.", "enthalpy_at_25_°C_eV": {"CCSD(T)": 8.71, "ωB97M-V": 8.59, "ωB97M(2)": 9.08}}}, "doses": [{"dose": "WOF4", "sum": "2 WOF4(g) → W(s) + WO2F2(g) + 6 F*", "steps": [{"step": "WOF4(g) → WOF4*", "times": "2", "rev-vdW-DF2": [-0.56, 0.0, 3.7, 3.6, 3.6], "r²SCAN+rVV10": [-0.63, 0.0, 3.7, 3.6, 3.6], "optB88-vdW": [-0.69, 0.0, 3.7, 3.6, 3.6], "RPBE": [-0.02, 0.0, 0.0, 0.2, 0.4]}, {"step": "WOF4* → WOF3* + F*", "times": "2", "rev-vdW-DF2": [-2.41, 0.03, 12.1, 12.1, 12.1], "r²SCAN+rVV10": [-2.79, 0.0, 13.0, 13.1, 13.1], "optB88-vdW": [-2.33, 0.07, 11.7, 11.7, 11.8], "RPBE": [-1.87, 0.45, 7.6, 8.4, 9.0], "bonds_at_the_saddle": "W–F 2.22 Å", "log10_prefactor": 12.3}, {"step": "WOF3* → WOF2* + F*", "times": "2", "note": "Its lowest proposed path had no saddle. Any further barrier is the height of a pose on that path over the lowest one.", "rev-vdW-DF2": [-0.48, 0.0, 13.0, 13.1, 13.1], "r²SCAN+rVV10": [-0.62, 0.0, 13.0, 13.1, 13.1], "optB88-vdW": [-0.42, 0.0, 13.0, 13.1, 13.1], "RPBE": [-0.44, 0.0, 13.0, 13.1, 13.1], "log10_prefactor": 13.1}, {"step": "WOF2* → WOF* + F*", "times": "2", "note": "Its lowest proposed path had no saddle. Any further barrier is the height of a pose on that path over the lowest one.", "rev-vdW-DF2": [-1.59, 0.0, 13.0, 13.1, 13.1], "r²SCAN+rVV10": [-1.69, 0.0, 13.0, 13.1, 13.1], "optB88-vdW": [-1.56, 0.0, 13.0, 13.1, 13.1], "RPBE": [-1.82, 0.0, 13.0, 13.1, 13.1], "log10_prefactor": 13.1}, {"step": "WOF* → WO* + F*", "rev-vdW-DF2": [-0.36, 0.89, 3.3, 4.9, 6.1], "r²SCAN+rVV10": [-0.3, 0.94, 2.8, 4.5, 5.7], "optB88-vdW": [-0.35, 0.9, 3.2, 4.8, 6.0], "RPBE": [-0.55, 0.95, 2.7, 4.4, 5.7], "bonds_at_the_saddle": "W–F 2.12 Å", "log10_prefactor": 12.8}, {"step": "WO* → W(s) + O*, as at a kink, with no saddle by assumption", "reaction_energy_eV": {"rev-vdW-DF2": -0.54, "r²SCAN+rVV10": -0.7, "optB88-vdW": -0.56, "RPBE": -0.1}}, {"step": "WOF* + O* → WO2F*", "rev-vdW-DF2": [-0.07, 1.04, 1.6, 3.5, 4.9], "r²SCAN+rVV10": [0.01, 1.25, -0.7, 1.6, 3.3], "optB88-vdW": [-0.05, 1.03, 1.7, 3.6, 4.9], "RPBE": [-0.13, 1.11, 0.9, 2.9, 4.4], "bonds_at_the_saddle": "W–O 3.39 Å", "log10_prefactor": 12.7}, {"step": "WO2F* + F* → WO2F2*", "rev-vdW-DF2": [0.84, 1.22, -0.8, 1.5, 3.1], "r²SCAN+rVV10": [0.99, 1.41, -2.8, -0.2, 1.7], "optB88-vdW": [0.75, 1.13, 0.3, 2.4, 3.8], "RPBE": [0.92, 1.39, -2.5, 0.1, 1.9], "bonds_at_the_saddle": "W–F 2.58 Å", "log10_prefactor": 12.3}, {"step": "WO2F2* → WO2F2(g)", "rev-vdW-DF2": [3.0, 3.0, -13.1, -7.7, -3.9], "r²SCAN+rVV10": [3.47, 3.47, -18.0, -11.8, -7.4], "optB88-vdW": [3.05, 3.05, -13.6, -8.1, -4.3], "RPBE": [1.8, 1.8, -0.3, 2.8, 5.1], "log10_prefactor": 18.7}]}, {"dose": "SiCl4", "sum": "3 SiCl4(g) + 6 F* → 3 SiF2(g) + 12 Cl*", "steps": [{"step": "SiCl4(g) → SiCl4*", "times": "3", "rev-vdW-DF2": [-0.41, 0.0, 4.8, 4.8, 4.7], "r²SCAN+rVV10": [-0.43, 0.0, 4.8, 4.8, 4.7], "optB88-vdW": [-0.52, 0.0, 4.8, 4.8, 4.7], "RPBE": [0.23, 0.23, -1.0, -0.3, 0.2]}, {"step": "SiCl4* → SiCl3* + Cl*", "times": "3", "rev-vdW-DF2": [-1.52, 0.43, 7.7, 8.5, 9.1], "r²SCAN+rVV10": [-1.64, 0.55, 6.5, 7.5, 8.2], "optB88-vdW": [-1.52, 0.43, 7.7, 8.5, 9.1], "RPBE": [-1.43, 0.76, 4.2, 5.6, 6.6], "bonds_at_the_saddle": "Cl–Si 2.20 Å", "log10_prefactor": 12.3}, {"step": "SiCl3* → SiCl2* + Cl*", "times": "3", "rev-vdW-DF2": [-0.4, 0.23, 10.1, 10.4, 10.7], "r²SCAN+rVV10": [-0.46, 0.26, 9.7, 10.2, 10.5], "optB88-vdW": [-0.33, 0.35, 8.8, 9.4, 9.8], "RPBE": [-0.19, 0.62, 5.8, 7.0, 7.8], "bonds_at_the_saddle": "Si–Cl 2.60 Å", "log10_prefactor": 12.4}, {"step": "SiCl2* → SiCl* + Cl*", "times": "3", "rev-vdW-DF2": [-0.26, 0.29, 9.4, 10.0, 10.4], "r²SCAN+rVV10": [-0.29, 0.36, 8.8, 9.4, 9.9], "optB88-vdW": [-0.25, 0.33, 9.1, 9.7, 10.1], "RPBE": [-0.37, 0.32, 9.1, 9.7, 10.1], "bonds_at_the_saddle": "Cl–Si 2.30 Å", "log10_prefactor": 12.6}, {"step": "SiCl* → Cl* + Si*", "times": "3", "rev-vdW-DF2": [-0.58, 0.32, 9.2, 9.8, 10.2], "r²SCAN+rVV10": [-0.56, 0.39, 8.5, 9.2, 9.7], "optB88-vdW": [-0.51, 0.35, 9.0, 9.6, 10.0], "RPBE": [-0.59, 0.38, 8.6, 9.3, 9.8], "bonds_at_the_saddle": "Si–Cl 2.27 Å", "log10_prefactor": 12.6}, {"step": "Si* + F* → SiF*", "times": "3", "rev-vdW-DF2": [0.64, 1.33, -1.2, 1.3, 3.0], "r²SCAN+rVV10": [0.6, 1.56, -3.6, -0.7, 1.3], "optB88-vdW": [0.65, 1.32, -1.2, 1.3, 3.0], "RPBE": [0.67, 1.4, -2.0, 0.6, 2.4], "bonds_at_the_saddle": "F–Si 1.79 Å", "log10_prefactor": 12.9}, {"step": "SiF* + F* → SiF2*", "times": "3", "rev-vdW-DF2": [0.1, 0.81, 3.7, 5.2, 6.3], "r²SCAN+rVV10": [0.14, 0.86, 3.1, 4.7, 5.8], "optB88-vdW": [0.0, 0.8, 3.8, 5.3, 6.3], "RPBE": [0.16, 0.96, 2.0, 3.8, 5.1], "bonds_at_the_saddle": "Si–F 1.72 Å", "log10_prefactor": 12.3}, {"step": "SiF2* → SiF2(g)", "times": "3", "rev-vdW-DF2": [1.85, 1.85, -1.7, 1.5, 3.8], "r²SCAN+rVV10": [2.33, 2.33, -6.8, -2.7, 0.2], "optB88-vdW": [1.83, 1.83, -1.4, 1.8, 4.0], "RPBE": [1.39, 1.39, 3.2, 5.6, 7.2], "log10_prefactor": 17.8}]}, {"dose": "H2", "sum": "6 H2(g) + 12 Cl* → 12 HCl(g)", "steps": [{"step": "H2(g) → H2*", "times": "6", "rev-vdW-DF2": [-0.06, 0.0, 5.8, 5.7, 5.7], "r²SCAN+rVV10": [-0.06, 0.0, 5.8, 5.7, 5.7], "optB88-vdW": [-0.08, 0.0, 5.8, 5.7, 5.7], "RPBE": [0.02, 0.02, 5.8, 5.7, 5.7]}, {"step": "H2* → 2 H*", "times": "6", "rev-vdW-DF2": [-1.08, 0.65, 3.4, 4.4, 5.1], "r²SCAN+rVV10": [-1.31, 0.6, 3.8, 4.8, 5.4], "optB88-vdW": [-1.08, 0.72, 2.7, 3.8, 4.6], "RPBE": [-1.06, 0.73, 2.5, 3.7, 4.5], "bonds_at_the_saddle": "H–H 0.95 Å", "log10_prefactor": 10.1}, {"step": "Cl* + H* → HCl*", "times": "12", "rev-vdW-DF2": [1.84, 2.05, -8.0, -4.3, -1.7], "r²SCAN+rVV10": [2.06, 2.28, -10.4, -6.3, -3.4], "optB88-vdW": [1.88, 2.12, -8.8, -5.0, -2.3], "RPBE": [1.83, 2.1, -8.6, -4.8, -2.1], "bonds_at_the_saddle": "Cl–H 1.46 Å", "log10_prefactor": 13.7}, {"step": "HCl* → HCl(g)", "times": "12", "rev-vdW-DF2": [0.27, 0.27, 11.5, 11.9, 12.1], "r²SCAN+rVV10": [0.29, 0.29, 11.3, 11.7, 12.0], "optB88-vdW": [0.3, 0.3, 11.2, 11.6, 11.9], "RPBE": [-0.02, 0.0, 13.0, 13.1, 13.1], "log10_prefactor": 14.2}]}]}, "competing_reactions": {"fastest_steps_of_each_reactant_and_ligand": {"WOF4*": [{"step": "WOF4* → WOF3* + F*", "values": "as above"}, {"step": "WOF4* → WOF4(g)", "rev-vdW-DF2": [0.56, 0.56, 10.9, 11.7, 12.3], "r²SCAN+rVV10": [0.63, 0.63, 10.1, 11.1, 11.7], "optB88-vdW": [0.69, 0.69, 9.4, 10.5, 11.3], "RPBE": [0.02, 0.02, 13.0, 13.1, 13.1], "log10_prefactor": 16.6}, {"step": "WOF4* + Si* → WOF3* + SiF*", "rev-vdW-DF2": [-1.77, 0.39, 8.5, 9.2, 9.7], "r²SCAN+rVV10": [-2.19, 0.46, 7.7, 8.5, 9.1], "optB88-vdW": [-1.68, 0.36, 8.8, 9.5, 9.9], "RPBE": [-1.2, 0.57, 6.6, 7.6, 8.4], "bonds_at_the_saddle": "W–F 2.06 Å, F–Si 2.01 Å", "log10_prefactor": 12.6}], "SiCl4*": [{"step": "SiCl4* → SiCl4(g)", "rev-vdW-DF2": [0.41, 0.41, 11.9, 12.5, 12.9], "r²SCAN+rVV10": [0.43, 0.43, 11.8, 12.4, 12.7], "optB88-vdW": [0.52, 0.52, 10.8, 11.6, 12.1], "RPBE": [-0.23, 0.0, 13.0, 13.1, 13.1], "log10_prefactor": 16.1}, {"step": "SiCl4* → SiCl3* + Cl*", "values": "as above"}], "H2*": [{"step": "H2* → H2(g)", "rev-vdW-DF2": [0.06, 0.06, 11.3, 11.2, 11.2], "r²SCAN+rVV10": [0.06, 0.06, 11.4, 11.3, 11.2], "optB88-vdW": [0.08, 0.08, 11.1, 11.1, 11.1], "RPBE": [-0.02, 0.0, 12.2, 12.0, 11.8], "log10_prefactor": 11.8}, {"step": "H2* → 2 H*", "values": "as above"}, {"step": "H2* + O* → OH* + H*", "rev-vdW-DF2": [-0.95, 0.72, 2.0, 3.2, 4.1], "r²SCAN+rVV10": [-1.1, 0.71, 2.1, 3.3, 4.2], "optB88-vdW": [-0.89, 0.81, 1.1, 2.5, 3.5], "RPBE": [-1.13, 0.83, 0.9, 2.3, 3.3], "bonds_at_the_saddle": "H–H 0.95 Å, H–O 1.34 Å", "log10_prefactor": 9.6}]}, "the_precursor_alone": {"about": "One dose and purge of the precursor on the clean face at 400 °C, in rev-vdW-DF2's simulation.", "gases_given_off_less_taken_up_per_nm2": {"SiF2(g)": 8.9, "WOF4(g)": -7.3, "SiF4(g)": 1.1, "WO2F2(g)": 0.018}, "left_on_each_nm2": {"O*": 7.3, "F*": 7.0}, "one_of_its_routes": "WOF4(g) → W(s) + 4 F* + O*", "steps": [{"step": "WOF4(g) → WOF4*", "values": "as above"}, {"step": "WOF4* → WOF3* + F*", "values": "as above"}, {"step": "WOF3* → WOF2* + F*", "values": "as above"}, {"step": "WOF2* → WOF* + F*", "values": "as above"}, {"step": "WOF* → WO* + F*", "values": "as above"}, {"step": "WO* → W(s) + O*, as at a kink, with no saddle by assumption", "values": "as above"}]}, "by_thermodynamics": {"about": "Each reactant's most favourable overall reaction by itself or with the film, whatever its rate, among the calculated solids and this network's gases, by rev-vdW-DF2's free energy at 300 °C.", "WOF4": {"reaction": "3/4 WSi2(s) + WOF4(g) → 1/2 SiO2(s) + 7/4 W(s) + SiF4(g)", "electronic energy, and free energy at 200, 300 and 400 °C with each gas at 1 bar, in eV": {"rev-vdW-DF2": [-4.08, -3.86, -3.82, -3.79], "r²SCAN+rVV10": [-4.62, -4.4, -4.36, -4.33], "optB88-vdW": [-4.31, -4.08, -4.05, -4.01], "RPBE": [-3.41, -3.19, -3.15, -3.12]}, "agreement": "The functionals agree on the sign at 300 °C, where they differ by up to 1.21 eV, or 31% of its mean size."}, "SiCl4": "none", "H2": "none"}, "decomposition_in_the_gas": {"method": "Single points in Gaussian bases in our DFT code, on PBE0-D3(BJ) structures, for the single steps that a search with the learned potential OrbMol-v2 found likeliest. Saddles have transition-state theory's rates, and bonds that break without one a ceiling, from rejoining at every collision. The rates are for 10 Pa of the vapour in 100 Pa of N2, and are forward ones alone, so less is lost where the products rejoin. Surfaces, chains and routes of several steps aren't counted, and can be far faster. Against 5 measured rates of silanes' and aluminium alkyls' eliminations at high pressure, the rates were off by a mean factor of 18.1 in ωB97M-V, 19.8 in PBE0-D3(BJ) and 86.0 in r²SCAN-D4. As free-energy barriers, in ωB97M-V, 8 differences between them of over 0.2 eV (0.68 on average) were 29% off, and 100% had the right sign. So ωB97M-V missed our pass mark (tenfold, with differences under 50% off and 85% right in sign). No transition metal's rate was checked, nor the slowing at low pressure. These rates aren't in the simulation.", "WOF4": {"fastest_at_400_°C": "WOF4 → WOF3 + F", "log10 of a ceiling on the calculated channels' forward rate per second at 200, 300 and 400 °C": {"ωB97M-V": [-39.7, -29.6, -22.5], "PBE0-D3(BJ)": [-39.5, -29.4, -22.4], "r²SCAN-D4": [-42.5, -31.9, -24.5], "ωB97M(2)": [-40.7, -30.4, -23.2], "CCSD(T)": [-40.8, -30.5, -23.3]}}, "SiCl4": {"fastest_at_400_°C": "SiCl4 → SiCl3 + Cl", "log10 of a ceiling on the calculated channels' forward rate per second at 200, 300 and 400 °C": {"ωB97M-V": [-33.7, -25.2, -19.3], "PBE0-D3(BJ)": [-31.8, -23.6, -18.0], "r²SCAN-D4": [-31.6, -23.5, -17.9], "ωB97M(2)": [-33.3, -24.9, -19.1], "CCSD(T)": [-32.7, -24.4, -18.6]}}, "H2": {"fastest_at_400_°C": "H2 → 2 H", "log10 of a ceiling on the calculated channels' forward rate per second at 200, 300 and 400 °C": {"ωB97M-V": [-39.8, -31.6, -25.8], "PBE0-D3(BJ)": [-38.0, -30.1, -24.5], "r²SCAN-D4": [-39.4, -31.3, -25.6], "ωB97M(2)": [-39.8, -31.6, -25.8], "CCSD(T)": [-40.2, -31.9, -26.1]}}}}, "simulated_growth": {"about": "Simulated every 25 °C. Growth is the metal's atoms a nm² in the last cycle, and counts from 0.15. It's unlimited, as in chemical vapour deposition, if it's over 30 or if a dose of the precursor by itself still deposits over a quarter as much after 200 to 1,900 s of it, on the shared steps, which lack any traps or routes that this cycle's add. That deposit may then still be changing, by tenfold or more. What one reactant deposits otherwise is named at about that share, and etching is a net loss of the metal. Such rates assume an endless supply of gas. Self-limited growth needn't be saturated, since the cycle may clear the residues that stop a reactant by itself. A window is where growth is self-limited, the metal's share of the deposit is within 9 at.% of the film's, the precursor doesn't go on depositing with its residues, and no foreign solid is named. One is named only if it's favoured at the end of every dose (in unlimited growth, of the precursor's), among the elements and the incomplete set of compounds, nearly all binary, that were calculated. The face also has to hold over one atom a nm² of each of its foreign elements, even if only in whole ligands, so a solid may be favoured within a window too. Of several, the one that gains most for each of its atoms is named, though another may be more stable. All four functionals put every checked deposition from a halide, a carbonyl or RuO4 too far uphill, by about half of its enthalpy's mean size, so a lack of growth, or etching, may be false even where they agree.", "doubt": "Near or below the simulated amounts of F* and O*, DFT's layers rebuild the face or react, so their saturation is unsure, and a real face may go on reacting.", "rev-vdW-DF2": {"outcomes": {"50 to 225 °C": "no growth of WSi2, with solid SiO2 favoured", "250 to 375 °C": "no growth of WSi2", "400 to 450 °C": "no growth of WSi2, with solid SiO2 favoured", "475 to 650 °C": "self-limited growth, off the film's composition"}, "°C": [100, 150, 200, 250, 300, 350, 400], "W in a cycle": [0, 0.011, 0.0066, 0, 0, 0.023, 0.014], "Si in a cycle": [0, -0.015, 0, 0, 0, 0, 0.086], "W from the precursor alone": [0, 0, 0.027, 0.0083, 0, 0, 0], "still_changing_in_the_last_cycle": "175 and 400 to 450 °C", "earlier_cycles_that_did_grow_where_the_last_doesn't,_if_ten_or_more": {"200 °C": 21}, "at_400_°C_where_the_cycles_give_no_growth": {"left_on_each_nm2": {"O*": 15, "Cl*": 4.3, "H*": 0.2}, "most_limiting_step": "The face is still slowly filling with O, of which the doses remove less than they bring."}}, "r²SCAN+rVV10": {"outcomes": {"50 to 300 °C": "no growth of WSi2, with solid SiO2 favoured", "325 to 400 °C": "no growth of WSi2", "425 to 575 °C": "no growth of WSi2, with solid SiO2 favoured", "600 to 650 °C": "self-limited growth, off the film's composition"}, "°C": [100, 150, 200, 250, 300, 350, 400], "W in a cycle": [0, 0, 0.028, 0, 0, 0, 0.021], "Si in a cycle": [0, -0.008, -0.036, 0, 0, 0, 0], "W from the precursor alone": [0, 0, 0.01, 0.027, 0, 0, 0], "still_changing_in_the_last_cycle": "425 and 500 to 575 °C", "earlier_cycles_that_did_grow_where_the_last_doesn't,_if_ten_or_more": {"225 °C": 13, "250 °C": 20, "275 °C": 10}, "at_400_°C_where_the_cycles_give_no_growth": {"left_on_each_nm2": {"O*": 14, "Cl*": 4.5, "F*": 1.8, "H*": 1.1}, "most_limiting_step": "The face is still slowly filling with O, of which the doses remove less than they bring."}}, "optB88-vdW": {"outcomes": {"50 to 225 °C": "no growth of WSi2, with solid SiO2 favoured", "250 to 400 °C": "no growth of WSi2", "425 to 450 °C": "no growth of WSi2, with solid SiO2 favoured", "475 to 525 °C": "no growth of WSi2", "550 to 650 °C": "self-limited growth, off the film's composition"}, "°C": [100, 150, 200, 250, 300, 350, 400], "W in a cycle": [0, 0.032, 0.006, 0, 0, 0.0094, 0.038], "Si in a cycle": [0, -0.047, 0, 0, 0, 0, 0], "W from the precursor alone": [0, 0, 0, 0.0093, 0, 0, 0], "still_changing_in_the_last_cycle": "425 and 550 °C", "earlier_cycles_that_did_grow_where_the_last_doesn't,_if_ten_or_more": {"175 °C": 14, "200 °C": 15}, "at_400_°C_where_the_cycles_give_no_growth": {"left_on_each_nm2": {"O*": 13, "Cl*": 4.7, "F*": 0.82, "H*": 0.48}, "most_limiting_step": "The face is still slowly filling with O, of which the doses remove less than they bring."}}, "RPBE": {"outcomes": {"50 to 650 °C": "no growth of WSi2"}, "°C": [100, 150, 200, 250, 300, 350, 400], "W in a cycle": [0, 0, 0, 0, 0, 0, 0], "Si in a cycle": [0, 0, 0, 0, 0, 0, -0.0059], "W from the precursor alone": [0, 0, 0, 0, 0, 0, 0], "still_changing_in_the_last_cycle": "650 °C", "at_400_°C_where_the_cycles_give_no_growth": {"left_on_each_nm2": {"F*": 1.1, "H*": 0.42}, "most_limiting_step": "The face is still slowly filling with F, of which the doses remove less than they bring."}}, "rev-vdW-DF2, if every adsorbate crowds every other": {"50 to 350 °C": "no growth of WSi2, with solid SiO2 favoured", "375 to 650 °C": "no growth of WSi2"}, "rev-vdW-DF2, if a metal atom can join or leave the film with one halogen, as at a kink": {"50 to 225 °C": "no growth of WSi2, with solid SiO2 favoured", "250 to 375 °C": "no growth of WSi2", "400 to 450 °C": "no growth of WSi2, with solid SiO2 favoured", "475 to 650 °C": "self-limited growth, off the film's composition"}}, "one_simulated_cycle": {"about": "Cycle 100 of rev-vdW-DF2's simulation at 475 °C, on each nm². Only the largest amounts are given.", "doses": [{"dose": "WOF4", "gases_given_off_less_taken_up": {"WOF4(g)": -0.6, "WO2F2(g)": 0.29, "WOF3(g)": 0.0097}, "left_after_its_purge": {"O*": 9.8, "F*": 2.7, "Cl*": 2.1}, "change_in_solids": {"W(s)": 0.3}}, {"dose": "SiCl4", "gases_given_off_less_taken_up": {"SiCl4(g)": -0.7, "SiF2(g)": 0.5, "SiF4(g)": 0.17, "SiClF3(g)": 0.025}, "left_after_its_purge": {"O*": 9.8, "Cl*": 4.9, "F*": 0.92}, "change_in_solids": {}}, {"dose": "H2", "gases_given_off_less_taken_up": {"HCl(g)": 2.8, "H2(g)": -1.4, "HF(g)": 0.018}, "left_after_its_purge": {"O*": 9.8, "Cl*": 2.1, "F*": 0.9}, "change_in_solids": {}}], "atoms_still_piling_up_in_each_cycle": {"O": 0.0067}}, "simulated_window_up_to_400_°C": {"rev-vdW-DF2": "none", "r²SCAN+rVV10": "none", "optB88-vdW": "none", "RPBE": "none", "agreement": "No functional has one.", "rev-vdW-DF2, if every adsorbate crowds every other": "none", "rev-vdW-DF2, if a metal atom can join or leave the film with one halogen, as at a kink": "none"}}